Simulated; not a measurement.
{"formula": "NbW2Mo", "space_group": "Immm", "property": "plasma frequency and Fermi velocity", "method": {"name": "r²SCAN", "program": "The DFT code and BoltzTraP2 26.3.1", "known_error": "In our tests on 28 metals, its plasma frequencies missed the measured ones by 13% in the median and were mostly too high, most of all in the magnets Fe and FeSn, at 1.7 and 2.6 times the measured."}, "notes": ["BoltzTraP2 interpolated the bands from 520 irreducible k-points. The sums over the Fermi surface are at 300 K, without spin–orbit coupling. The plasma frequency is Drude's, unscreened. All electrons are taken to have one mean free path λ, which isn't calculated. Correlations that make electrons heavier are left out."], "caution": "The crystal's structure or ground state is in some doubt; see the notes after the results.", "structure": {"cell": {"a": 3.189, "b": 4.499, "c": 9.075}, "sites": [["Nb", "2a", 0, 0, 0], ["W", "4j", 0.5, 0, 0.2534], ["Mo", "2c", 0.5, 0.5, 0]], "relaxed_in": "r²SCAN", "starting_structure": "a calculated one, made by putting other elements into a structure from the Materials Project or the Crystallography Open Database and relaxing it with the learned potential PET-OMat"}, "values": {"plasma_frequency_eV": 6.87, "rms_fermi_velocity_1e5_m_per_s": 8.58, "resistivity_times_mean_free_path_1e-16_ohm_m2": 9.59, "lowest_plasma_frequency_eV": 6.51, "highest_plasma_frequency_eV": 7.05, "resistivity_times_mean_free_path_along_best_axis_1e-16_ohm_m2": 9.12, "resistivity_times_mean_free_path_along_worst_axis_1e-16_ohm_m2": 10.6}, "ground_state": {"method": "r²SCAN", "program": "dft", "energy_above_hull_meV_per_atom": 9, "magnetic_order": "none"}, "notes_on_the_results": {"notes": ["The plasma frequency is 7.05 eV along b, 7.04 along a and 6.51 along c, with a root mean square of 6.87. On their own k-mesh, these sums have 0.40 states per eV and atom at the Fermi level.", "The resistivity times λ is 9.12 × 10⁻¹⁶ Ω m² along b, 9.15 along a and 10.6 along c, with a harmonic mean of 9.59.", "The remaining notes are on the crystal's structure and ground state.", "Another structure of this formula, one from OQMD in space group F-43m, lies 8 meV per atom below the crystal."]}, "run_times": {"this_property": ["r²SCAN single point with band energies, 3 runs (4 atoms, 648 k-points): from 11 s (bands at 192 k-points) to 14 s (bands at 320 k-points) on 4 vCPUs (AMD EPYC), summing to 39 s.", "BoltzTraP2, band interpolation and Boltzmann transport, 2 runs (4 atoms): 14 s (5 bands, 192 irreducible k-points) and 14 s (6 bands, 520 irreducible k-points) on 4 vCPUs (AMD EPYC).", "Together these used 4.5 vCPU-minutes."]}}